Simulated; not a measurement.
{"formula": "C28H20Br2HgN8O2", "space_group": "P-1", "property": "point defect", "of": {"defect": "H vacancy", "site": ["H", "2i", 0.2079, 0.1627, 0.2131]}, "method": {"name": "r²SCAN+rVV10 supercell at one k-point, searched from several starting structures in PBEsol, corrected for its size, and set against HSE06's band edges", "program": "VASP 6.6.1, with our DFT code for the band edges and the permittivity, and pydefect 0.10.1 for the correction"}, "notes": ["The remaining notes are on the crystal's structure and ground state.", "The gap in r²SCAN+rVV10 is typically 20 to 30% too narrow, by our tests."], "caution": "Some of these results are doubtful; see the notes after them.", "structure": {"cell": {"a": 3.8, "b": 12.009, "c": 14.173, "alpha": 99.27, "beta": 90.89, "gamma": 90.61}, "sites": [["Hg", "1a", 0, 0, 0], ["C", "2i", -0.0024, 0.8959, 0.6616], ["C", "2i", 0.0158, 0.5637, 0.8015], ["C", "2i", 0.0369, 0.4776, 0.7216], ["C", "2i", 0.0421, 0.3037, 0.5709], ["C", "2i", 0.0741, 0.0953, 0.2415], ["C", "2i", 0.1016, 0.6321, 0.2733], ["C", "2i", 0.1281, 0.2075, 0.4042], ["C", "2i", 0.1332, 0.458, 0.1156], ["C", "2i", 0.1922, 0.4943, 0.6354], ["C", "2i", 0.1998, 0.4078, 0.5597], ["C", "2i", 0.1856, 0.0793, 0.7841], ["C", "2i", 0.2459, 0.6524, 0.1865], ["C", "2i", 0.2612, 0.5671, 0.1095], ["C", "2i", 0.2711, 0.0676, 0.6877], ["O", "2i", 0.3143, 0.2773, 0.3738], ["N", "2i", 0.0174, 0.2131, 0.4955], ["N", "2i", 0.0203, 0.9971, 0.8191], ["N", "2i", 0.1011, 0.717, 0.3494], ["N", "2i", 0.177, 0.9758, 0.6264], ["H", "2i", 0.1246, 0.8547, 0.4912], ["H", "2i", 0.1226, 0.6467, 0.7965], ["H", "2i", 0.1495, 0.3911, 0.0546], ["H", "2i", 0.2079, 0.1627, 0.2131], ["H", "2i", 0.2536, 0.1546, 0.8344], ["H", "2i", 0.3055, 0.5762, 0.63], ["H", "2i", 0.3144, 0.4175, 0.4924], ["H", "2i", 0.3432, 0.7363, 0.1818], ["H", "2i", 0.3736, 0.5843, 0.0435], ["H", "2i", 0.4214, 0.1331, 0.661], ["Br", "2i", 0.5657, 0.1709, 0.0259]], "relaxed_in": "r²SCAN+rVV10", "starting_structure": "a measured one from the Crystallography Open Database"}, "values": {"host_band_gap_eV": 2.5, "stable_charges": [1, 0, -1], "transition_levels": [{"charges": "+1/0", "above_valence_band_eV": 1.18, "below_conduction_band_eV": 1.32}, {"charges": "0/-1", "above_valence_band_eV": 2.12, "below_conduction_band_eV": 0.38}], "formation_energy_with_fermi_level_at_valence_band_top_eV": {"+1": 0.95, "0": 2.13, "-1": 4.25}, "formation_energy_with_fermi_level_in_mid_gap_eV": 2.13, "growth_for_these_energies": {"chemical_potentials_from_elements_at_0_K_eV": {"H": -0.44}, "in_equilibrium_with": ["the phases into which the crystal would decompose, in its place", "elemental C", "solid NH₃ from the Materials Project", "solid C₃H₆N₆"]}, "unpaired_electrons": {"+1": 0, "0": 1, "-1": 0}, "capture_of_a_carrier": {"charge_before": 1, "captures": "electron", "zero_phonon_line_eV": 1.32, "relaxation_energy_eV": 0.68, "mean_phonon_energy_meV": null, "huang_rhys_factor": null, "classical_barrier_to_nonradiative_capture_eV": null, "emission_peak_if_radiative_eV": 0.63, "emission_width_at_300_K_eV": 0.48}}, "ground_state": {"method": "r²SCAN+rVV10", "program": "our DFT code", "energy_above_hull_meV_per_atom": 231, "magnetic_order": "none"}, "notes_on_the_results": {"notes": ["Charges from +3 to −1 were calculated, in a supercell of 183 atoms whose images lie 11.4 Å apart. There, at one mean-value k-point, away from Γ, VASP relaxed eleven defect structures with PBEsol, and then, with r²SCAN+rVV10, the best at each charge that the defect held. A relaxation stops, often at its first step in the second functional, once it is predicted to gain under 4 meV more in the first or 8 meV in the second, and that gain is counted. One that runs out of steps may have up to 50 meV left. The size correction (after Kumagai and Oba) uses a static permittivity of 3.6 to 5.6 by axis. Of the ten sites that H has, only three were calculated.", "Aligned by the mean electrostatic potential, HSE06's valence-band top lies 0.26 eV below r²SCAN+rVV10's, and its conduction-band bottom 0.41 eV above r²SCAN+rVV10's, whose gap is 1.83 eV with the supercell's settings. These values leave out spin–orbit coupling, which hardly changes the ground state's gap. Unless it is said below, a deep level stays put while those edges move, so its depth changes by that edge's shift.", "At a charge of +1, one Br atom nearby moves 2.2 Å towards the site, and then has 1 C at 1.89 Å. At a charge of 0, with one unpaired electron and 64% of the atoms' spin on one C, its nearest C (at first 1.08 Å away) moves about 0.05 Å outwards. At a charge of −1, its nearest C (at first 1.08 Å away) moves about 0.2 Å inwards.", "By these energies the crystal can't form from Br₂, H₂, N₂ and O₂ at 1000 K and 1 bar (−1.08 eV for Br, −0.71 eV for H, −1.03 eV for N and −1.10 eV for O), so, of the growths that its competing phases allow, the one that needs the least of those gases is taken, whether or not it is the best. These energies put the crystal 231 meV per atom above its competing phases of other formulas, so it is taken as level with them, which narrows the chemical potentials' range or fixes them.", "At a charge of +1 the defect can capture an electron from the conduction-band bottom, which frees 1.32 eV. The atoms then rearrange, by 21.3 amu^½ Å in mass-weighted distance, and give 0.68 eV to phonons, so the emission peaks at 0.63 eV. Of that relaxation, 0.10 eV is the correction for the cell's size, mostly for the ions' polarisation beyond it. The motion and its forces are only those within the cell. An atom moves by 1.5 Å or more, so that distance is too long if a like site lies nearer. By the forces that set off that motion, the phonons' mean energy is 40 meV, and so the Huang–Rhys factor is 17. That makes the band 0.39 eV wide at half its height in the cold, and 0.48 eV at 300 K. The two states' parabolas cross 0.15 eV up, which is the classical barrier to capture without light. Any error in HSE06's gap passes into these energies. One pair of parabolas doesn't describe so long a move, so the phonons' energy, the Huang–Rhys factor and the barrier can't be trusted. The electron is taken from its band's edge, though by this method it first traps itself in this crystal, by perhaps 0.29 eV, which would lower the zero-phonon line by as much. In our tests in GaN, this method's emission peaks were 0.15 to 0.9 eV too low.", "It didn't settle on every site, so a lower one may have been missed.", "No growth is in equilibrium with so unstable a crystal. Its own atoms' chemical potentials are on average 0.23 eV higher than those that are used, and one element's may be many times that, which would shift the formation energies, but not the levels.", "The level (0/−1) lies inside r²SCAN's own conduction band, and would leave the gap if it moved with that edge to HSE06's. By this method, the last electron at a charge of −1 is bound hardly more deeply, if at all, than one that traps itself in the perfect crystal, which gains perhaps 0.29 eV with its self-interaction avoided. So it may belong or pass to the host, and that charge may not be stable. Only the nearest neighbours are listed, so longer bonds may be left out. HSE06 often makes so wide a gap too narrow, by a few tenths of an eV or, in the widest, by over 2 eV, so levels may lie further from one edge or both than is given, and one just inside the true gap may be missed. The edges' error also passes into the formation energies of charged states, and of those with a shallow or localised carrier.", "The remaining notes are on the crystal's structure and ground state.", "The crystal's relaxation moved far from the starting structure.", "Its volume ends 7% smaller than in the measured structure from which it began. The calculation leaves out thermal and zero-point expansion."], "on_the_method": {"known_error": "This sort of defect wasn't checked systematically, but donors' levels deeper than 0.1 eV were 0.4 eV from measured ones on average, and anion vacancies' 0.6 eV; formation energies were 0.5 eV off for Schottky and Frenkel pairs, nearly all in halides, and a like calculation of neutral oxygen vacancies was 0.8 eV off."}}, "run_times": {"this_property": ["Our DFT code, r²SCAN single point, 2 runs (61 atoms): 10 s (16 k-points) and 21 s (72 k-points) on 16 vCPUs.", "Our DFT code, r²SCAN single point with band energies, 3 runs (61 atoms): from 17 s (16 k-points, bands at 30 k-points) to 30 s (16 k-points, bands at 71 k-points) on 16 vCPUs, summing to 73 s.", "Our DFT code, HSE06 single point with band energies (61 atoms, 20 k-points, bands at 2 k-points): 9.7 min on 32 vCPUs (Intel Xeon).", "Our DFT code, r²SCAN DFPT Γ-point phonons, permittivity and Born charges with their ground state (61 atoms, 24 k-points, further k-points of its own for the field's response): 3.3 min on 16 vCPUs (AMD EPYC).", "Our DFT code, r²SCAN DFPT Γ-point phonons with their ground state (61 atoms, 108 k-points): 51 min on 16 vCPUs (Intel Xeon).", "pydefect, finite-size charge corrections, 11 runs: 2 to 4 s each on 4 vCPUs, summing to 28 s.", "Its runs, timed or not, include those on the perfect crystal, and any on an element, but not those behind its hull of competing phases."]}}